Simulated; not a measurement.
{"formula": "Hf6SnSb2", "space_group": "P-62m", "property": "electric field gradients and quadrupole couplings", "method": {"name": "r²SCAN", "program": "dft", "known_error": "In our tests on 74 crystals, 83 quadrupole couplings of various elements lay typically 10% from the measured ones, and within 25% four times in five, though small ones can be far off."}, "notes": ["The gradients are for atoms at rest. Vzz is the tensor's principal value of largest size. A coupling is the size of eQVzz/h, for the isotope's tabulated quadrupole moment Q (Stone, IAEA, INDC(NDS)-0833, 2021). A site's number counts its element's sites in the structure's order.", "Spin–orbit coupling is left out, which can move the gradients at and beside Hf, Sn and Sb. In our tests it moved some heavy elements' by next to nothing, and Bi's in Bi₂Se₃ by over half."], "caution": "Some of these results are doubtful; see the notes after them.", "values": {"sites": {"Hf1": {"Vzz_1e21_V_per_m2": -17.9, "asymmetry": 0.63, "isotope": "177Hf", "quadrupole_coupling_size_MHz": 1459, "highest_NQR_line_MHz": 300}, "Hf2": {"Vzz_1e21_V_per_m2": 3.6, "asymmetry": 0.71, "isotope": "177Hf", "quadrupole_coupling_size_MHz": 294, "highest_NQR_line_MHz": 59.6}, "Sn": {"Vzz_1e21_V_per_m2": -12.6, "asymmetry": 0.0}, "Sb": {"Vzz_1e21_V_per_m2": 4.82, "asymmetry": 0.0, "Vzz_axis": "along c", "isotope": "121Sb", "quadrupole_coupling_size_MHz": 63.3, "highest_NQR_line_MHz": 19.0}}}, "structure": {"cell": {"a": 7.564, "c": 3.993}, "sites": [["Hf", "3f", 0.4063, 0, 0], ["Hf", "3g", 0.7446, 0, 0.5], ["Sn", "1a", 0, 0, 0], ["Sb", "2d", "1/3", "2/3", 0.5]], "relaxed_in": "r²SCAN", "starting_structure": "a calculated one from the Alexandria database"}, "ground_state": {"method": "r²SCAN", "program": "dft", "energy_above_hull_meV_per_atom": 42, "magnetic_order": "none"}, "notes_on_the_results": {"notes": ["By Löwdin's projections, Sb's p orbital along the axis of Vzz holds 1.21 electrons, and the two across it 1.24 each on average. These counts move charge from anions to cations, so they compare only between sites with like neighbours, and to about 0.03 electron. In our tests an imbalance of under 0.2 electron followed the gradient poorly.", "At Hf1, Hf2 and Sn, a coarser mesh of k-points may change the gradient by up to a quarter, or by 0.04 × 10²¹ V/m² where it is small."]}, "run_times": {"this_property": ["r²SCAN single point with electric field gradients (9 atoms, 2,541 k-points): 25 s on 16 vCPUs (AMD EPYC).", "r²SCAN single point with electric field gradients (9 atoms, 1,296 k-points): 75 s on 4 vCPUs (Intel Xeon).", "r²SCAN single point (9 atoms, 637 k-points): 78 s on 4 vCPUs (Intel Xeon).", "Together these used 17 vCPU-minutes."]}}